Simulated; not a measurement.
{"series": "Ru(cymene)(chd)* + O* → Ru(chd)* + cyclo[C(CH(CH3)2)CHCHC(CH3)(O)CHCH]* (cymene is p-cymene, C10H14) (chd is 1,3-cyclohexadiene, C6H8), on the clean faces of conductors", "what_changes": "the face", "about": "These values are gathered from the members' own records, and the series may have further members that aren't given here. A pair of members is compared in the methods that have both. The methods disagree on it if two put it in opposite orders, each by more than any stated margin, and it's otherwise too close to tell if one is within that margin. Signs are counted likewise. A percentage is null where the mean size is within the margin. Agreement between methods doesn't show that they're right.", "quantities": [{"quantity": "the reaction's energy, in eV", "methods_and_checks": ["Plane-wave PAW DFT. rev-vdW-DF2 made the structures and vibrations, from starts that learned potentials proposed, and r²SCAN+rVV10, optB88-vdW and RPBE are single points on those structures. optB88-vdW is close kin to rev-vdW-DF2, so their agreement shows little, and RPBE has no dispersion, so it binds large fragments too weakly. A star marks what is adsorbed. Each fragment is alone in its cell on a clean face, where a film that grows is crowded and rough. Energies are electronic, with no zero-point energy unless they say so. Against 9 binding energies of H, O and small molecules on Ru, Rh and Ir, derived from measurements, the mean absolute error was 0.33 eV (29% of the mean size) in rev-vdW-DF2, 0.49 (43%) in r²SCAN+rVV10, 0.33 (29%) in optB88-vdW and 0.29 (25%) in RPBE. In rev-vdW-DF2, all of them were too strong. RPBE's error is mostly that of NH₃ and two alkanes, which it binds too weakly or not at all. In rev-vdW-DF2, 7 differences between them of over 0.2 eV (0.61 on average) were 25% off, and 100% had the right sign. So rev-vdW-DF2 missed our pass mark (0.2 eV and 25%, with differences under 50% off and 85% right in sign). Trends between faces are barely tested. No measured case had a halogen, a precursor or a large ligand, or was on Mo or a compound. In all 26 whole reactions that were checked against tabulated enthalpies (of metal halides, carbonyls and RuO₄), all four methods put the way from the gaseous precursor to the film too far uphill, by a mean 1.6 to 1.9 eV a molecule (47% to 57% of the mean size). Their spread doesn't show this error, and how it's shared among the steps is unknown."], "members": [{"member": "Ru(10-11)", "note": "Ru(cymene)(chd)* is taken as it lands from the gas, with no full bond from its Ru to the slab. A form with one may be much lower, and may be the one in which it lands on another face. Ru(chd)* has a ring that lies on the slab, and holds its Ru by only one carbon, so it's well on the way to splitting.", "rev-vdW-DF2": -2.27, "r²SCAN+rVV10": -2.44, "optB88-vdW": -2.23, "RPBE": -1.67}, {"member": "Ru(10-15)", "note": "Ru(cymene)(chd)* has a ring that lies on the slab, and holds its Ru by only one carbon, so it's well on the way to splitting.", "rev-vdW-DF2": 0.77, "r²SCAN+rVV10": 0.75, "optB88-vdW": 0.81, "RPBE": 0.71}], "agreement": {"margin": 0.05, "all methods but RPBE": {"on_each_member's_sign": {"agree": 2, "disagree": 0}, "on_each_pair's_order": {"agree": 1, "disagree": 0}}, "all methods": {"on_each_member's_sign": {"agree": 2, "disagree": 0}, "on_each_pair's_order": {"agree": 1, "disagree": 0}}, "r²SCAN+rVV10 against rev-vdW-DF2": {"on_each_member's_sign": {"agree": 2, "disagree": 0}, "on_each_pair's_order": {"agree": 1, "disagree": 0}, "mean_difference": -0.095, "mean_absolute_difference_as_percent_of_the_mean_size": 6.2, "mean_absolute_difference_in_changes_between_members_as_percent_of_their_mean_size": 4.9}, "optB88-vdW against rev-vdW-DF2": {"on_each_member's_sign": {"agree": 2, "disagree": 0}, "on_each_pair's_order": {"agree": 1, "disagree": 0}, "mean_difference": 0.04, "mean_absolute_difference_as_percent_of_the_mean_size": 2.6, "mean_absolute_difference_in_changes_between_members_as_percent_of_their_mean_size": 0.0}, "RPBE against rev-vdW-DF2": {"on_each_member's_sign": {"agree": 2, "disagree": 0}, "on_each_pair's_order": {"agree": 1, "disagree": 0}, "mean_difference": 0.27, "mean_absolute_difference_as_percent_of_the_mean_size": 21.7, "mean_absolute_difference_in_changes_between_members_as_percent_of_their_mean_size": 21.7}}}, {"quantity": "the barrier, as the rise from the reactants to the highest of them, the top and the products, in eV", "methods_and_checks": ["Plane-wave PAW DFT. rev-vdW-DF2 made the structures and vibrations, from starts that learned potentials proposed, and r²SCAN+rVV10, optB88-vdW and RPBE are single points on those structures. optB88-vdW is close kin to rev-vdW-DF2, so their agreement shows little, and RPBE has no dispersion, so it binds large fragments too weakly. A star marks what is adsorbed. Each fragment is alone in its cell on a clean face, where a film that grows is crowded and rough. Energies are electronic, with no zero-point energy unless they say so. Against 15 barriers of small molecules on Ru, Rh, Ir and NiAl, derived from measurements (three are those of functionals that match molecular beams, one of them RPBE), the mean absolute error was 0.41 eV (46% of the mean size) in rev-vdW-DF2, 0.50 (55%) in r²SCAN+rVV10, 0.35 (39%) in optB88-vdW and 0.16 (18%) in RPBE. On average rev-vdW-DF2 put the 7 from the gas 0.56 eV (77%) too low, the 5 splittings on the surface 0.29 eV (31%) too low and the 3 recombinations 0.28 eV (22%) too high. In rev-vdW-DF2, 29 differences between them of over 0.2 eV (0.87 on average) were 58% off, and 86% had the right sign. So rev-vdW-DF2 missed our pass mark (0.2 eV and 25%, with differences under 50% off and 85% right in sign). RPBE met it. Trends between faces are barely tested. No measured case had a halogen, a precursor or a large ligand, or was on Mo or a silicide. In all 26 whole reactions that were checked against tabulated enthalpies (of metal halides, carbonyls and RuO₄), all four methods put the way from the gaseous precursor to the film too far uphill, by a mean 1.6 to 1.9 eV a molecule (47% to 57% of the mean size). Their spread doesn't show this error, and how it's shared among the steps is unknown."], "members": [{"member": "Ru(10-11)", "note": "On the lowest proposed path DFT couldn't converge this step's saddle, so the barrier is only an estimate, which may be too high or too low. Ru(cymene)(chd)* is taken as it lands from the gas, with no full bond from its Ru to the slab. A form with one may be much lower, and may be the one in which it lands on another face. Ru(chd)* has a ring that lies on the slab, and holds its Ru by only one carbon, so it's well on the way to splitting. ", "r²SCAN+rVV10": 1.72, "optB88-vdW": 1.56, "RPBE": 1.29}, {"member": "Ru(10-15)", "note": "Ru(cymene)(chd)* has a ring that lies on the slab, and holds its Ru by only one carbon, so it's well on the way to splitting. ", "r²SCAN+rVV10": 3.1, "optB88-vdW": 2.87, "RPBE": 3.2}]}]}